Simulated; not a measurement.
{"formula": "FrBO2", "space_group": "R-3c", "property": "electric field gradients and quadrupole couplings", "method": {"name": "r²SCAN", "program": "dft", "known_error": "In our tests on 74 crystals, 83 quadrupole couplings of various elements lay typically 10% from the measured ones, and within 25% four times in five, though small ones can be far off."}, "notes": ["The gradients are for atoms at rest. Vzz is the tensor's principal value of largest size. A coupling is the size of eQVzz/h, for the isotope's tabulated quadrupole moment Q (Stone, IAEA, INDC(NDS)-0833, 2021). A site's number counts its element's sites in the structure's order.", "We haven't compared a gradient at Fr with measurement, so the known error doesn't cover it.", "The values leave out spin–orbit coupling.", "The remaining notes are on the crystal's structure and ground state.", "Nearly all the compounds of Fr from which the hull is built are copies of like elements' compounds, so a missing competing phase is likelier than usual.", "The gap in r²SCAN is typically 20 to 30% too narrow, by our tests."], "structure": {"cell": {"a": 13.99, "c": 8.567}, "sites": [["Fr", "18e", 0.4438, 0, 0.25], ["B", "18e", 0.1034, 0, 0.25], ["O", "18e", 0.1977, 0, 0.25], ["O", "18e", 0.9013, 0, 0.25]], "relaxed_in": "r²SCAN", "starting_structure": "a guess, made by putting other elements into another crystal's structure, with its cell estimated from like compounds, by learned potentials and a fit to DFT's volumes"}, "values": {"sites": {"Fr": {"Vzz_1e21_V_per_m2": -15.2, "asymmetry": 0.27}, "B": {"Vzz_1e21_V_per_m2": 2.45, "asymmetry": 0.75, "Vzz_axis": "along c", "isotope": "11B", "quadrupole_coupling_size_MHz": 2.4, "highest_NQR_line_MHz": 1.31}, "O1": {"Vzz_1e21_V_per_m2": -7.11, "asymmetry": 0.09, "isotope": "17O", "quadrupole_coupling_size_MHz": 4.4, "highest_NQR_line_MHz": 1.32}, "O2": {"Vzz_1e21_V_per_m2": 7.89, "asymmetry": 0.48, "isotope": "17O", "quadrupole_coupling_size_MHz": 4.88, "highest_NQR_line_MHz": 1.41}}}, "ground_state": {"method": "r²SCAN", "program": "dft", "energy_above_hull_meV_per_atom": 0, "magnetic_order": "none"}, "notes_on_the_results": {"notes": ["By Löwdin's projections, B's p orbital along the axis of Vzz holds 0.57 electrons, and the two across it 0.63 each on average. These counts move charge from anions to cations, so they compare only between sites with like neighbours, and to about 0.03 electron. In our tests an imbalance of under 0.2 electron followed the gradient poorly."]}, "run_times": {"this_property": ["r²SCAN single point with electric field gradients (24 atoms, 5×5×5 k-mesh): 17 s on 16 vCPUs (Intel Xeon).", "r²SCAN single point (24 atoms, 5×5×5 k-mesh): 9 s on 16 vCPUs (AMD EPYC).", "Together these used 6.9 vCPU-minutes."]}}